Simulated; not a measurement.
{"formula": "Sr2YCo2GaO7", "space_group": "Ima2", "property": "effective masses", "method": {"name": "r²SCAN+U without spin–orbit coupling or phonons, as the bare bands' conductivity masses, averaged over each edge's carriers at 300 K", "program": "The DFT code and BoltzTraP2 26.3.1", "known_error": "We have no test on magnets, whose masses depend strongly on the functional and the U."}, "notes": ["A carrier's mass is the harmonic mean over directions.", "The distance to the next band is the least at one k-point, among the states within 0.1 eV of the edge.", "The moments are held in their order, which a real crystal may have lost at 300 K. Another order, even of nearly the same energy, can halve or double a heavy mass.", "Values are capped at 50 mₑ. A heavier mass is only rough, and the interpolation's noise can make it far too light.", "These masses can depend strongly on the U, and with the same U two codes differed by a quarter in one of our tests. Real carriers in such a crystal may hop as small polarons, which are left out.", "The remaining notes are on the crystal's structure and ground state.", "In our tests on oxides, the gap in r²SCAN with a U missed measured ones by 0.5 eV on average, and was about as often too wide as too narrow.", "r²SCAN+U can choose the wrong magnetic order, or give one to a crystal that really has none."], "structure": {"cell": {"a": 22.26, "b": 5.66, "c": 5.504}, "sites": [["Sr", "8c", 0.1513, 0.0262, 0], ["Y", "4a", 0, 0, 0.0134], ["Co", "8c", 0.0794, 0.5063, 0.0115], ["Ga", "4b", 0.25, 0.5743, 0.9738], ["O", "4b", 0.25, 0.6326, 0.6359], ["O", "8c", 0.0643, 0.2225, 0.2409], ["O", "8c", 0.0668, 0.7205, 0.2929], ["O", "8c", 0.1765, 0.0533, 0.5401]], "relaxed_in": "r²SCAN+U (U = 2.3 eV on Co)", "starting_structure": "a calculated one from the Materials Project"}, "values": {"electron_mass_mₑ": 0.73, "electron_masses_by_direction_mₑ": {"along c": 0.56, "along b": 0.58, "along a": 1.6}, "electron_density_of_states_mass_mₑ": 0.73, "effective_density_of_conduction_states_at_300_K_per_cm3": 1.6e+19, "distance_to_the_next_conduction_band_of_its_spin_eV": 0.0, "hole_mass_mₑ": 1.4, "hole_masses_by_direction_mₑ": {"along c": 0.73, "along b": 1.3, "along a": "over 50"}, "hole_density_of_states_mass_mₑ": 3.6, "effective_density_of_valence_states_at_300_K_per_cm3": 1.7e+20, "distance_to_the_next_valence_band_of_its_spin_eV": 0.0}, "ground_state": {"method": "r²SCAN+U", "program": "dft", "energy_above_hull_meV_per_atom": 27, "magnetic_order": "antiferromagnetic"}, "notes_on_the_results": {"notes": ["Holes: 0.73 mₑ along c, 1.30 along b and over 400 along a, with a harmonic mean of 1.40. Their density-of-states mass, with all bands and valleys, is 3.59 mₑ. Four bands of one spin meet at the edge, to within 5 meV.", "The magnetic cell is twice as large as the crystal's primitive cell. That folds the bands, so the next band can be the same one, brought from another wavevector.", "The remaining notes are on the crystal's structure and ground state.", "The crystal's relaxation began in space group P1 with 26 atoms in the primitive cell, and ended within 0.03 Å of the higher symmetry of space group Ima2."]}, "run_times": {"this_property": ["r²SCAN+U single point with band energies, 9 runs (52 atoms, 60 k-points, spin-polarised): from 90 s (bands at 1 k-point) to 7.6 min (bands at 160 k-points) on 16 vCPUs (AMD EPYC), summing to 48 min.", "BoltzTraP2, band interpolation and Boltzmann transport (52 atoms, 14 bands, 407 irreducible k-points): 4 s on 4 vCPUs (AMD EPYC).", "Together these used 13 vCPU-hours."]}}